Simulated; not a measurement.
{"formula": "SrMn2As2", "space_group": "P-3m1", "property": "relaxed structure and ground state", "method": {"name": "AM05", "program": "VASP 6.6.1", "in_general": "The crystal is relaxed with density functional theory in VASP, a plane-wave PAW code, using AM05, a GGA functional, with spin. DFT starts from a learned potential's guess (PET-MAD or PET-OMat) where that lies near the starting structure, and from the starting structure too where the guess goes far. A few collinear magnetic orders are tried wherever a moment survives, and the relaxation keeps the starting symmetry unless such an order lowers it. All this is at 0 K, for perfectly ordered crystals, without zero-point energy, spin–orbit coupling, a Hubbard U or long-range dispersion forces. VASP gives the energies, forces and stresses, and our own optimiser moves the atoms and the cell, with the stress corrected for the finite cutoff."}, "values": {"volume_Å3_per_atom": 21.18, "density_g_per_cm3": 5.45, "formation_energy_eV_per_atom": -0.476, "band_gap_eV": 0.0, "magnetic_order": "antiferromagnetic", "net_spin_moment_μB_per_formula_unit": 0.0, "largest_atomic_spin_moment_μB": 3.27}, "structure": {"cell": {"a": 4.123, "c": 7.194}, "sites": [["Sr", "1a", 0, 0, 0], ["Mn", "2d", "1/3", "2/3", 0.3899], ["As", "2d", "1/3", "2/3", 0.721]], "relaxed_in": "AM05", "starting_structure": "a calculated one from the Materials Project", "before_relaxation": {"space_group": "P-3m1", "cell": {"a": 4.076, "c": 7.351}, "sites": [["Sr", "1a", 0, 0, 0], ["Mn", "2d", "1/3", "2/3", 0.3877], ["As", "2d", "1/3", "2/3", 0.718]]}}, "notes_on_the_results": {"notes": ["Relaxed SrMn₂As₂: space group P-3m1, 5 atoms in the primitive cell, 21.18 Å³ per atom, 5.45 g/cm³", "Neighbours: Sr has 6 As at 3.11 Å [SrAs₆ octahedron, angles 83 to 97°]. Mn has 4 As (1 at 2.38 and 3 at 2.51 Å) and 3 Mn at 2.86 Å [MnAs₄ tetrahedron]. As has 4 Mn (1 at 2.38 and 3 at 2.51 Å) and 3 Sr at 3.11 Å. The shortest Sr–Mn distance is 3.68 Å.", "Formation energy: −0.476 eV per atom, from fcc Sr (space group Fm-3m), fcc Mn (space group Fm-3m, not its usual form) and grey As (space group R-3m).", "Magnetism: antiferromagnetic, with no net moment. Spins are opposed in all of the Mn–Mn pairs at 2.86 Å and in none at 4.12 Å. The spins form alternating (001) layers, 1.6 to 5.6 Å apart. The moments within atomic spheres, whose radii are about 0.4 of each atom's shortest bond and so grow with it, are Mn ±3.27 μB.", "This is the lowest state found from 21 collinear starts. On one structure close to the final one, rougher runs with fewer k-points give the states these energies in meV per Mn, by the share of Mn–Mn pairs that are opposed: this order (all at 2.86 Å and all at 6.09 Å), −299; all at 2.86 Å and none at 6.09 Å, −289; 2/3 at 2.86 Å and 1/3 at 6.09 Å, −210; 1/3 at 2.86 Å and 1/3 at 6.09 Å, −84; parallel, 0. With each relaxed and with the full k-points, this state lies 210 meV per Mn below parallel spins. The list leaves out further states, from −26 up.", "Band gap (AM05): none, so it is a metal. The density of states at the Fermi level, averaged over about 0.1 eV, is 0.42 per eV per atom."]}, "run_times": {"this_calculation": ["The learned potential PET-OMat, first guess at the structure, which DFT may not use (5 atoms): 8 s on 4 vCPUs (Intel Xeon).", "VASP, AM05 single point, 27 runs: from 24 s (5 atoms, 75 k-points, spin-polarised, light settings) to 3.3 min (10 atoms, 96 k-points, spin-polarised) on 16 vCPUs, summing to 40 min.", "The learned potential PET-OMat, finite-difference Hessian to precondition DFT's relaxation, 5 runs: from 9 s (10 atoms) to 15 s (5 atoms) on 4 vCPUs (AMD EPYC), summing to 58 s.", "VASP, AM05 relaxation, 5 runs (spin-polarised): from 2.8 min (5 atoms, 243 k-points, 5 steps) to 25 min (10 atoms, 48 k-points, 6 steps) on 16 vCPUs, summing to 39 min.", "VASP, AM05 single point with band energies (5 atoms, 450 k-points, bands at 173 k-points, spin-polarised): 2.5 min on 16 vCPUs (AMD EPYC).", "Together these used 22 vCPU-hours."]}}